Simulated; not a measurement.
{"formula": "CaMg5Ga2", "space_group": "Immm", "property": "phonon-limited electrical resistivity", "method": {"name": "Harmonic phonons and their coupling to the electrons by linear response in r²SCAN, without spin–orbit coupling, and then the Boltzmann equation, whose result our own script scales to the converged plasma energy", "program": "dft", "known_error": "In our tests it gave 0.35 to 1.6 times the measured resistivities of 37 compounds, and typically 0.85 times."}, "notes": ["The mesh of phonons stands for a supercell 12 Å wide. The electrons' smearing of 0.4 eV, with which the phonons were calculated, can hide a weak charge-density wave. For the sums over the Fermi surface, the phonons and their coupling were interpolated onto a much denser mesh.", "The resistivity that is given without an axis is the inverse of the conductivity's mean over directions, the mean free path is a mean too, and the plasma energy a root mean square.", "In our tests on 20 superconductors, λ in r²SCAN was typically 1.5 times the value inferred from experiment."], "caution": "Some of these results are doubtful; see the notes after them.", "structure": {"cell": {"a": 4.372, "b": 8.253, "c": 10.214}, "sites": [["Ca", "2a", 0, 0, 0], ["Mg", "2d", 0.5, 0, 0.5], ["Mg", "8l", 0, 0.1816, 0.3405], ["Ga", "4j", 0.5, 0, 0.2309]], "relaxed_in": "r²SCAN", "starting_structure": "a calculated one from the Alexandria database"}, "values": {"resistivity_300K_microohm_cm": 15, "resistivity_by_axis_300K_microohm_cm": {"a": 15, "b": 17, "c": 14}, "resistivity_rise_300K_percent_per_K": 0.36, "resistivity_77K_microohm_cm": 2.4, "resistivity_of_8nm_wire_along_best_of_three_axes_300K_microohm_cm": 31, "current_weighted_mean_free_path_300K_nm": 12, "drude_lifetime_300K_fs": 14, "electronic_thermal_conductivity_by_wiedemann_franz_300K_W_per_m_K": 48, "plasma_energy_eV": 4.7, "plasma_energy_by_axis_eV": {"a": 4.6, "b": 4.5, "c": 5.0}, "root_mean_square_fermi_speed_1e6_m_per_s": 0.74, "states_of_both_spins_at_fermi_level_per_eV_per_atom": 0.35, "electron_phonon_coupling_lambda": 0.31, "transport_electron_phonon_coupling": 0.3, "phonon_energy_below_which_half_of_the_transport_coupling_lies_meV": 17, "phonon_energy_below_which_half_of_the_resistivity_at_77K_lies_meV": 13}, "ground_state": {"method": "r²SCAN", "program": "dft", "energy_above_hull_meV_per_atom": 13, "magnetic_order": "none"}, "notes_on_the_results": {"notes": ["In μΩ cm, the resistivity is 1207 times the transport coupling, λ_tr, over the square of the plasma energy in eV, times 0.95 for how fully 300 K excites the phonons, and times 0.99 for the rest: the current favours the states that scatter least, and the bands change within kT of the Fermi level. The rise with temperature and the value at 77 K are by Ziman's formula, which at 77 K lay 10 to 80% above the full Boltzmann equation in our tests.", "The wire is a square one along c, the best of three directions at right angles, whose walls scatter every electron diffusely. Wires in other directions may differ: in our two tests on cubic metals, they gave up to 7% more in NiAl, and about twice as much in ReO₃.", "The mean free path isn't scaled to the converged plasma energy, and its convergence with the mesh for the Fermi surface wasn't checked. With an eighth of the points on the mesh for the Fermi surface, the resistivity comes out within 1%, and the wire's differs by under 1%. The full mesh's density of states is within 3% of the converged one. The phonons' own mesh wasn't refined. At q = (0, 0.5, 0.5) and q = (0.5, 0.5, 0) in the reciprocal axes of the cell that is given, where a distortion would double the primitive cell, the phonons are merely interpolated, so an instability there could be missed."]}, "run_times": {"this_property": ["r²SCAN single point, 2 runs (8 atoms): 8 s (72 k-points) and 20 s (540 k-points) on 4 vCPUs (Intel Xeon).", "r²SCAN relaxation (8 atoms, 288 k-points, 2 steps): 9 s on 16 vCPUs (Intel Xeon).", "r²SCAN DFPT electron–phonon coupling with its ground state, Boltzmann resistivity and Eliashberg equations (8 atoms, 432 k-points, 16-point q-mesh, 8,192-point fine k- and q-mesh): 62 min on 60 vCPUs (Intel Xeon).", "Together these used 62 vCPU-hours."]}}